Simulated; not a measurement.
{"material": "AlN with In on 8.33% of the cation sites, stress-free", "series": ["AlN with 4 X on cation sites, in a cell of 48 formula units, stress-free: the element X changes", "AlN with n In on cation sites, in a cell of 48 formula units, stress-free: the number n changes", "Wurtzites with 4 In on cation sites, in a cell of 48 formula units, stress-free: the host changes", "AlN with 4 In on cation sites, in a cell of 48 formula units, stress-free: the dopants' arrangement changes"], "method": "Plane-wave PAW DFT in our DFT code, with static nuclei, in a neutral periodic cell of 48 formula units, Al44In4N48. Structures were searched with the learned potential PET-MAD, which also proposed the steps, and relaxed on r²SCAN+rVV10's forces at the k-point (¼, ¼, ¼). Values in r²SCAN, PBEsol and LDA are each relaxed again in that functional, on its own lattice, and HSE06's are single points on the r²SCAN+rVV10 structures. Energies, gaps and charges are taken on four k-points that include Γ, after a search for lower electronic states, which also tries spin in the main method, and in the others if the gap is narrow. A gap is between the last filled and the first empty level there, a defect's included. The smooth cutoff is centred at 570 eV, or 510 eV in HSE06. The cell's size and c/a are free, and it keeps its hexagonal or cubic shape. The cations are in one fixed quasi-random arrangement. Coordinations are Hoppe's effective ones, with their weighted bond lengths. The layered structure is the wurtzite's own cell, relaxed with each column's mean buckling held at zero, so it needn't be a minimum. Rock salt and zinc blende have a quasi-random arrangement of their own. Two cells' levels are lined up by the mean electrostatic potential at their N atoms. There is no vibrational, surface or interface energy.", "known_errors": ["The checks against measurements give mean differences, for r²SCAN+rVV10 unless another method is named. Our marks were set beforehand. A value's is in brackets, and changes between compositions or stresses have to be within 50% of their size, with 80% going the right way.", "The lattice constant a, against AlScN and GaScN films: 0.8% off on 13 values (mark 1%); the changes are 31% off; 9 of 9 go the right way. This met our marks.", "The ratio c/a, against AlScN, AlBN, GaScN and ZnMgO films: 0.9% off on 20 values (mark 1.5%); the changes are 33% off; 12 of 12 go the right way. This met our marks.", "The HSE06 gap, against AlScN, AlBN, AlYN and ZnMgO films: 12% off on 13 values (mark 10%); the changes are 39% off; 7 of 8 go the right way. This missed our marks.", "The dopant's share past which rock salt is lower than wurtzite, against where it first appears in films: 33% off on 4 values (mark 25%). This missed our marks. It's 49% against 35 to 40% in AlScN, 37% against 58% in ZnMgO, and 19% against 30% in AlCrN.", "Other dopants weren't checked, nor the effects of vacancies or strain.", "VASP's r²SCAN+rVV10 differs by 1% on 7 energies (of 339 meV per formula unit on average).", "In undoped crystals, on 33 energies (of 350 meV per formula unit on average), the differences from the RPA are 3% for r²SCAN+rVV10, 5% for r²SCAN, 9% for PBEsol, 6% for LDA and 4% for HSE06.", "A doped cell's stress-free phases are searched twice, the second time harder. So a lower form may remain.", "Another quasi-random arrangement of the dopants changed 36 energies between phases by 5% on average, and 27 meV per formula unit at most."], "energy_over_the_wurtzite_phase_meV_per_formula_unit": {"layered hexagonal (held flat)": {"r²SCAN+rVV10": 266.4, "r²SCAN": 276.1, "PBEsol": 233.7, "LDA": 234.2, "HSE06": 265.7, "methods_agree_on_the_sign": "yes"}, "rock salt": {"r²SCAN+rVV10": 396.5, "r²SCAN": 439.3, "PBEsol": 309.5, "LDA": 300.9, "HSE06": 395.3, "methods_agree_on_the_sign": "yes"}, "zinc blende": {"r²SCAN+rVV10": 39.9, "r²SCAN": 40.3, "PBEsol": 36.2, "LDA": 36.2, "HSE06": 44.3, "methods_agree_on_the_sign": "yes"}}, "lowest_of_these": {"r²SCAN+rVV10": "wurtzite", "r²SCAN": "wurtzite", "PBEsol": "wurtzite", "LDA": "wurtzite", "HSE06": "wurtzite"}, "changes": {"from": "AlN, stress-free", "the layered hexagonal (held flat) phase's energy over the wurtzite phase's, in meV per formula unit": {"r²SCAN+rVV10": 49.0, "r²SCAN": 48.7, "PBEsol": 49.0, "LDA": 53.0, "HSE06": 49.8, "methods_agree_on_the_sign": "yes"}, "the rock salt phase's energy over the wurtzite phase's, in meV per formula unit": {"r²SCAN+rVV10": 95.6, "r²SCAN": 97.1, "PBEsol": 100.8, "LDA": 106.9, "HSE06": 104.9, "methods_agree_on_the_sign": "yes"}, "the zinc blende phase's energy over the wurtzite phase's, in meV per formula unit": {"r²SCAN+rVV10": -8.0, "r²SCAN": -8.0, "PBEsol": -8.3, "LDA": -8.9, "HSE06": -8.0, "methods_agree_on_the_sign": "yes"}, "the wurtzite phase's gap, in eV": {"r²SCAN+rVV10": -0.88, "r²SCAN": -0.88, "PBEsol": -0.75, "LDA": -0.82, "HSE06": -0.84, "methods_agree_on_the_sign": "yes"}, "the wurtzite phase's last filled and first empty levels, in eV": {"HSE06": [0.22, -0.63]}}, "phases": {"wurtzite": {"search": "PET-MAD relaxed 51 starts, of which 51 kept this phase, and r²SCAN+rVV10 refined 2.", "r²SCAN+rVV10": {"a_A": 3.138, "c_A": 5.037, "c_over_a": 1.605, "mean_u": 0.3812, "least_and_most_buckling_of_a_column_A": [0.49, 0.65], "volume_per_cation_site_A3": 21.48, "by_element": {"Al": {"coordination": 4.0, "bond_A": 1.895, "bader_charge_e": 2.5}, "In": {"coordination": 4.0, "bond_A": 2.106, "bader_charge_e": 1.55}, "N": {"coordination": 3.9, "bond_A": 1.903, "bader_charge_e": -2.42}}}, "r²SCAN": {"a_A": 3.142, "c_A": 5.044}, "PBEsol": {"a_A": 3.146, "c_A": 5.048}, "LDA": {"a_A": 3.121, "c_A": 5.008}, "gap_eV": {"r²SCAN+rVV10": 4.01, "r²SCAN": 4.02, "PBEsol": 3.36, "LDA": 3.6, "HSE06": 4.79}}, "layered hexagonal (held flat)": {"r²SCAN+rVV10": {"a_A": 3.323, "c_A": 4.232, "c_over_a": 1.273, "mean_u": 0.5, "least_and_most_buckling_of_a_column_A": [0.0, 0.0], "volume_per_cation_site_A3": 20.23, "by_element": {"Al": {"coordination": 4.5, "bond_A": 1.949, "bader_charge_e": 2.52}, "In": {"coordination": 4.9, "bond_A": 2.139, "bader_charge_e": 1.66}, "N": {"coordination": 4.5, "bond_A": 1.959, "bader_charge_e": -2.45}}}, "r²SCAN": {"a_A": 3.326, "c_A": 4.24}, "PBEsol": {"a_A": 3.334, "c_A": 4.239}, "LDA": {"a_A": 3.309, "c_A": 4.198}, "gap_eV": {"r²SCAN+rVV10": 3.29, "r²SCAN": 3.3, "PBEsol": 2.69, "LDA": 2.93, "HSE06": 4.05}, "last_filled_and_first_empty_levels'_shifts_from_the_wurtzite_phase_eV": {"HSE06": [1.05, 0.32]}}, "rock salt": {"search": "PET-MAD relaxed 51 starts, of which 51 kept this phase, and r²SCAN+rVV10 refined 2.", "r²SCAN+rVV10": {"a_A": 4.1, "volume_per_cation_site_A3": 17.22, "by_element": {"Al": {"coordination": 5.9, "bond_A": 2.034, "bader_charge_e": 2.54}, "In": {"coordination": 6.0, "bond_A": 2.174, "bader_charge_e": 1.75}, "N": {"coordination": 5.9, "bond_A": 2.042, "bader_charge_e": -2.47}}}, "r²SCAN": {"a_A": 4.105}, "PBEsol": {"a_A": 4.11}, "LDA": {"a_A": 4.075}, "gap_eV": {"r²SCAN+rVV10": 4.82, "r²SCAN": 4.8, "PBEsol": 3.92, "LDA": 4.04, "HSE06": 5.46}, "last_filled_and_first_empty_levels'_shifts_from_the_wurtzite_phase_eV": {"HSE06": [0.69, 1.36]}}, "zinc blende": {"search": "PET-MAD relaxed 51 starts, of which 51 kept this phase, and r²SCAN+rVV10 refined 2.", "r²SCAN+rVV10": {"a_A": 4.415, "volume_per_cation_site_A3": 21.51, "by_element": {"Al": {"coordination": 4.0, "bond_A": 1.895, "bader_charge_e": 2.49}, "In": {"coordination": 4.0, "bond_A": 2.109, "bader_charge_e": 1.51}, "N": {"coordination": 3.9, "bond_A": 1.904, "bader_charge_e": -2.41}}}, "r²SCAN": {"a_A": 4.42}, "PBEsol": {"a_A": 4.425}, "LDA": {"a_A": 4.39}, "gap_eV": {"r²SCAN+rVV10": 3.66, "r²SCAN": 3.7, "PBEsol": 3.02, "LDA": 3.07, "HSE06": 4.3}, "last_filled_and_first_empty_levels'_shifts_from_the_wurtzite_phase_eV": {"HSE06": [0.01, -0.48]}}}, "r²SCAN+rVV10_structure_of_the_wurtzite_phase": {"cell_A": [[9.415, 0.0, 0.0], [0.0, 10.871, 0.0], [0.0, 0.0, 10.073]], "fractional_positions": {"Al": "0.9989 0.0016 0.9998; 0.1653 0.2501 0.9997; 0.0010 0.1666 0.2497; 0.1619 0.4158 0.2464; 0.9956 0.9997 0.4996; 0.1619 0.2511 0.4996; 0.9999 0.1668 0.7492; 0.1612 0.4167 0.7548; 0.9984 0.5006 0.9998; 0.1647 0.7497 0.0006; 0.0023 0.6669 0.2497; 0.1626 0.9161 0.2453; 0.9951 0.4990 0.5001; 0.1616 0.7519 0.4995; 0.0010 0.6659 0.7494; 0.1626 0.9162 0.7551; 0.3326 0.0002 0.0002; 0.5007 0.2470 0.0050; 0.3307 0.1693 0.2464; 0.5028 0.4114 0.2464; 0.5048 0.2466 0.4951; 0.3313 0.1644 0.7541; 0.3308 0.5015 0.0057; 0.4983 0.7514 0.9962; 0.3299 0.6724 0.2472; 0.5005 0.9194 0.2457; 0.5029 0.7526 0.5052; 0.3290 0.6722 0.7544; 0.5017 0.9170 0.7550; 0.6683 0.0003 0.9995; 0.8338 0.2494 0.9994; 0.6690 0.1645 0.2494; 0.8363 0.4121 0.2500; 0.6721 0.9982 0.4994; 0.8336 0.2487 0.4990; 0.6684 0.1619 0.7490; 0.8375 0.4154 0.7505; 0.6697 0.4982 0.0013; 0.8368 0.7520 0.9961; 0.8369 0.9198 0.2491; 0.6747 0.4983 0.5020; 0.8359 0.7510 0.5046; 0.6702 0.6693 0.7501; 0.8352 0.9175 0.7502", "In": "0.3324 0.0000 0.4989; 0.5006 0.4136 0.7531; 0.3316 0.5015 0.4933; 0.6670 0.6683 0.2503", "N": "0.0001 0.0034 0.1880; 0.1647 0.2506 0.1874; 0.9989 0.1646 0.4404; 0.1468 0.4099 0.4323; 0.0003 0.0011 0.6900; 0.1671 0.2507 0.6911; 0.9999 0.1670 0.9384; 0.1653 0.4168 0.9442; 0.9976 0.5012 0.1884; 0.1644 0.7499 0.1880; 0.9982 0.6644 0.4407; 0.1477 0.9110 0.4322; 0.9998 0.4996 0.6900; 0.1643 0.7530 0.6899; 0.0008 0.6657 0.9380; 0.1645 0.9164 0.9440; 0.3310 0.0018 0.1921; 0.5010 0.2448 0.1919; 0.3313 0.1844 0.4329; 0.5194 0.4099 0.4361; 0.3312 0.9972 0.7100; 0.4995 0.2307 0.6827; 0.3331 0.1680 0.9431; 0.4987 0.4157 0.9626; 0.3327 0.5012 0.1976; 0.4850 0.7589 0.1809; 0.3338 0.6877 0.4345; 0.5180 0.9106 0.4331; 0.3159 0.5094 0.7025; 0.4990 0.7508 0.6952; 0.3314 0.6675 0.9426; 0.5014 0.9184 0.9425; 0.6690 0.9996 0.1881; 0.8351 0.2473 0.1894; 0.6703 0.1628 0.4386; 0.8344 0.4140 0.4391; 0.6682 0.9967 0.6898; 0.8327 0.2491 0.6896; 0.6667 0.1668 0.9393; 0.8343 0.4152 0.9391; 0.6706 0.4845 0.1862; 0.8505 0.7593 0.1830; 0.6684 0.6660 0.4604; 0.8342 0.9148 0.4395; 0.6833 0.5065 0.6886; 0.8369 0.7524 0.6935; 0.6676 0.6664 0.9422; 0.8339 0.9184 0.9385"}}, "run_times": ["one phase's search with PET-MAD, and its r²SCAN+rVV10 relaxations in our DFT code, 3 runs (96 atoms): 121 to 136 s each on 4 vCPUs (AMD EPYC).", "one phase's search with PET-MAD, and its r²SCAN+rVV10 relaxations in our DFT code, 3 runs (96 atoms): 97 to 130 s each on 8 vCPUs (AMD EPYC).", "one route's r²SCAN+rVV10 relaxations and elastic bands in our DFT code, with starts and steps from PET-MAD (96 atoms): 657 s on 4 vCPUs (AMD EPYC).", "r²SCAN+rVV10 single points in our DFT code, with a search for lower electronic states and Bader charges (96 atoms): 316 s on 8 vCPUs (AMD EPYC).", "the phases, bands and saddle relaxed again in r²SCAN, in our DFT code, with steps from PET-MAD (96 atoms): 338 s on 4 vCPUs (AMD EPYC).", "r²SCAN single points in our DFT code, with a search for lower electronic states (96 atoms): 59 s on 8 vCPUs (AMD EPYC).", "the phases, bands and saddle relaxed again in PBEsol, in our DFT code, with steps from PET-MAD (96 atoms): 352 s on 4 vCPUs (AMD EPYC).", "PBEsol single points in our DFT code, with a search for lower electronic states (96 atoms): 41 s on 8 vCPUs (AMD EPYC).", "the phases, bands and saddle relaxed again in LDA, in our DFT code, with steps from PET-MAD (96 atoms): 316 s on 4 vCPUs (AMD EPYC).", "LDA single points in our DFT code, with a search for lower electronic states (96 atoms): 35 s on 8 vCPUs (AMD EPYC).", "HSE06 single points in our DFT code, with a search for lower electronic states (96 atoms): 31 s on one H200."]}